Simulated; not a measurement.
{"formula": "Ga(SeH)Se", "space_group": "Pna2_1", "property": "band gap", "method": {"name": "HSE06, without phonons or spin–orbit coupling, but for the values that name the coupling", "program": "dft", "known_error": "In our tests on 150 semiconductors to which it gave 1 to 4 eV, HSE06 missed the measured gap by 0.3 eV on average, and was up to about 1 eV too narrow in ionic ones."}, "values": {"band_gap_eV": 2.79, "gap_type": "direct", "valence_top_at": "Γ", "conduction_bottom_at": "Γ", "least_direct_gap_eV": 2.79, "band_gap_with_spin_orbit_eV": 2.75}, "structure": {"cell": {"a": 6.831, "b": 8.346, "c": 6.346}, "sites": [["Ga", "4a", 0.0586, 0.1125, 0], ["H", "4a", 0.1288, 0.6844, 0.1639], ["Se", "4a", 0.0761, 0.1267, 0.3713], ["Se", "4a", 0.0901, 0.6306, 0.382]], "relaxed_in": "r²SCAN", "starting_structure": "a calculated one from the Alexandria database"}, "ground_state": {"method": "r²SCAN", "program": "dft", "energy_above_hull_meV_per_atom": 13, "band_gap_eV": 2.29, "magnetic_order": "none"}, "notes_on_the_results": {"notes": ["The gap with spin–orbit coupling is HSE06's, less the 0.04 eV that the coupling takes from the gap in r²SCAN on this structure."]}, "run_times": {"this_property": ["HSE06 single point with band energies (16 atoms, 36 k-points, bands at 4 k-points): 51 s on 16 vCPUs (Intel Xeon).", "r²SCAN+SOC single point with band energies (16 atoms, 36 k-points, with a search for the band edges over many further k-points): 4.0 min on 16 vCPUs (Intel Xeon).", "Together these used 78 vCPU-minutes.", "Of these, the runs added for a study of the band edges with spin–orbit coupling (methods run: r²SCAN+SOC) used 65 vCPU-minutes.", "A calculation may also rest on runs that weren't added for it."]}}